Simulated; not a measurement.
{"formula": "Y3Fe7Co2", "space_group": "R-3m", "property": "magnetocrystalline anisotropy and orbital moments", "method": {"name": "r²SCAN with spin–orbit coupling, in the projected form, by second variation, summed by tetrahedra, without the spins' canting", "program": "dft", "known_error": "On 20 ferromagnetic metals in our tests, given their measured structures and orders, it had the measured easy direction for 16 and the anisotropy constant within a factor of two for 10, but another order can reverse its sign. r²SCAN has no unique form for spins that can tilt. On 60 random magnets with small cells, in the DFT code but with smearing, older PAW data and coarser k-meshes, the spin–orbit part in its multicollinear form, which we trust less, differed from the projected form's by a median of 21%, and had the other sign for 6."}, "notes": ["The anisotropy is for 0 K, and includes the dipolar energy. We haven't tested the orbital moments against measurements.", "An element's sites are numbered as they come in the structure.", "The remaining notes are on the crystal's structure and ground state.", "r²SCAN puts the magnetic metals Cr, Fe and Co too low in energy beside many of their compounds, so one that has been made can seem unstable, most of all where that element is among its competing phases.", "r²SCAN can give a metal moments that are too large, or that the real one lacks, and can choose the wrong order."], "values": {"anisotropy_constant_MJ_per_m3": -0.095, "anisotropy_energy_meV_per_magnetic_atom": -0.012, "easy_plane_at_right_angles_to": "c", "direction_is_clear_of_the_k_point_error": true, "field_that_turns_it_out_of_the_plane_T": 0.21, "spin_magnetisation_T": 1.14, "orbital_moments_μB": {"spins along c": {"Y1": -0.021, "Y2": -0.008, "Fe1": 0.043, "Fe2": 0.047, "Co": 0.091}, "spins along a": {"Y1": -0.009, "Y2": -0.009, "Fe1": 0.048, "Fe2": 0.047, "Co": 0.068}}}, "structure": {"cell": {"a": 5.171, "c": 24.262}, "sites": [["Y", "3a", 0, 0, 0], ["Y", "6c", 0, 0, 0.1423], ["Fe", "3b", 0, 0, 0.5], ["Fe", "18h", 0.1658, 0.8342, 0.4132], ["Co", "6c", 0, 0, 0.3326]], "relaxed_in": "r²SCAN", "starting_structure": "a calculated one from the Alexandria database"}, "ground_state": {"method": "r²SCAN", "program": "dft", "energy_above_hull_meV_per_atom": 54, "magnetic_order": "ferrimagnetic"}, "notes_on_the_results": {"notes": ["Spin–orbit coupling is added to the collinear state by second variation. In r²SCAN the spin moments within atomic spheres are Y1 −0.36, Y2 −0.53, Fe1 2.53, Fe2 2.74, Co 1.86 μB. The magnetic atoms are taken to be those of Fe1, Fe2 and Co.", "The spins lie in the plane at right angles to c. Along c they cost 0.0123 meV per magnetic atom more, so K = −0.095 MJ/m³, to within about 0.020 from the k-points and how they are summed.", "In meV per magnetic atom, the energy along a less that along c is made of −0.0145 from spin–orbit coupling in second variation with smearing, −0.0052 from removing the smearing and +0.0074 from the dipolar fields between the atoms (without a sample's shape). Half the change in each element's spin–orbit energy is Y +0.0094, Fe −0.0261, Co +0.0034. That splits what two elements cause together equally between them, and would add up to the first part if second order were exact.", "Orbital moments are means over a site's atoms, projected on orthogonalised (Löwdin) atomic orbitals, in second variation, and positive where parallel to the atom's spin.", "As a magnet it has no easy axis, and so no magnetic hardness.", "The dipolar part is summed over the spin density of the run without spin–orbit coupling. It leaves out each atom's field on itself, taking an atom to be all the points that lie nearest to it. With touching spheres as the atoms, it would be +0.0085 meV per magnetic atom, in place of +0.0074.", "In its projected form, r²SCAN sees the spin density only along the direction that is being tested, so a tilt of the spins away from that direction has no exchange field. Symmetry lets the spins cant when they lie along some of these directions. The projected form leaves out the energy of that canting, which can exceed the whole anisotropy, and reverse its sign.", "The finest k-mesh has 1,568 points. The directions' energies are summed on it by tetrahedra, which have no smearing but converge more slowly with the k-mesh. The density, the spin and orbital moments and the elements' shares have a Gaussian smearing of 0.1 eV. The PAW data and the cutoff, of 561 eV, are the defaults of the DFT code."]}, "run_times": {"this_property": ["r²SCAN single point (12 atoms, 196 k-points, spin-polarised): 40 s on 4 vCPUs (Intel Xeon).", "NumPy and SciPy, dipolar sum over the spin density: 11 s on 4 vCPUs (Intel Xeon).", "r²SCAN single point with force-theorem magnetic anisotropy, continued from the converged state (12 atoms, 196 k-points, 1,568-point k-mesh for the non-self-consistent bands, spin-polarised): 6.1 min on 4 vCPUs (Intel Xeon).", "Together these used 28 vCPU-minutes."]}}